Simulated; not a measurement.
{"formula": "CrSn2V3(PO4)6", "space_group": "P1", "property": "magnetic ground state among collinear orders", "method": {"name": "r²SCAN+U (U = 1 eV on Cr and 1 eV on V)", "program": "dft", "known_error": "On oxides and halides with a U in our tests, it told rightly whether a magnet has a net moment or is an antiferromagnet in 158 of 184, missed measured ordered moments by 0.3 μB on average, and gave an order to 10 of 11 that really have none. Its competing phases and elements may have used any of our builds. Put on one zero, their energies agreed within 0.13 meV per atom in nine of ten, but about one magnetic run in fifty ended in another state."}, "notes": ["The moments are spins alone, and a site's is that within a sphere whose radius is about 0.4 of its atom's shortest bond.", "A label such as V3 counts that element's sites, in the structure's order.", "The values with spin–orbit coupling rest on a further run, with no atom moved and the spins started along c. All the others leave it out.", "In our tests on oxides, the gap in r²SCAN with a U missed measured ones by 0.5 eV on average, and was about as often too wide as too narrow.", "With a U, an order of the d orbitals can distort a crystal far more than it really does."], "caution": "Some of these results are doubtful; see the notes after them.", "structure": {"cell": {"a": 8.318, "b": 8.329, "c": 8.984, "alpha": 62.65, "beta": 62.52, "gamma": 60.16}, "sites": [["Cr", "1a", 0, 0, 0], ["Sn", "1a", 0.3596, 0.3649, 0.9131], ["Sn", "1a", 0.8699, 0.8585, 0.4042], ["V", "1a", 0.1994, 0.202, 0.4017], ["V", "1a", 0.498, 0.4999, 0.5044], ["V", "1a", 0.7019, 0.6998, 0.9019], ["P", "1a", 0.0994, 0.8125, 0.7128], ["P", "1a", 0.3113, 0.5976, 0.2074], ["P", "1a", 0.3767, 0.1002, 0.7107], ["P", "1a", 0.5942, 0.8862, 0.2092], ["P", "1a", 0.8117, 0.3766, 0.7126], ["P", "1a", 0.8846, 0.3103, 0.2117], ["O", "1a", 0.0729, 0.2352, 0.2545], ["O", "1a", 0.1222, 0.82, 0.8686], ["O", "1a", 0.1447, 0.8007, 0.1802], ["O", "1a", 0.1475, 0.967, 0.5416], ["O", "1a", 0.1897, 0.1218, 0.8646], ["O", "1a", 0.2408, 0.4443, 0.239], ["O", "1a", 0.2573, 0.6121, 0.6857], ["O", "1a", 0.3366, 0.5644, 0.3806], ["O", "1a", 0.3386, 0.155, 0.5369], ["O", "1a", 0.443, 0.0783, 0.2418], ["O", "1a", 0.4432, 0.2594, 0.6844], ["O", "1a", 0.4927, 0.592, 0.0521], ["O", "1a", 0.5361, 0.904, 0.7365], ["O", "1a", 0.5597, 0.7201, 0.3813], ["O", "1a", 0.5873, 0.869, 0.0521], ["O", "1a", 0.6098, 0.4448, 0.6888], ["O", "1a", 0.7149, 0.3417, 0.3825], ["O", "1a", 0.7981, 0.8755, 0.1825], ["O", "1a", 0.8152, 0.5317, 0.7538], ["O", "1a", 0.8255, 0.1867, 0.8627], ["O", "1a", 0.8749, 0.4888, 0.0562], ["O", "1a", 0.8763, 0.1431, 0.185], ["O", "1a", 0.9003, 0.8174, 0.7473], ["O", "1a", 0.9645, 0.3566, 0.5356]], "relaxed_in": "r²SCAN+U (U = 1 eV on Cr and 1 eV on V)", "starting_structure": "a calculated one from the Materials Project"}, "values": {"magnetic_order": "ferromagnetic", "kind_of_order_is_decided_in_this_method": false, "net_moment_μB_per_formula_unit": 7.0, "magnetisation_T": 0.18, "site_moments_μB": {"Cr": 2.39, "V3": 1.5, "V2": 0.87, "V1": 0.82}, "with_spin_orbit": {"sizes_of_spin_moments_μB": {"Cr": 2.39, "V": {"from": 0.82, "to": 1.5}}, "net_spin_moment_μB_per_formula_unit": 7.0}, "without_it_on_the_same_k_points": {"sizes_of_spin_moments_μB": {"Cr": 2.39, "V": {"from": 0.82, "to": 1.5}}, "net_spin_moment_μB_per_formula_unit": 7.0}, "list_of_orders": [{"order": "parallel spins", "energy_meV_per_magnetic_atom": 0}, {"order": "Cr opposed to V (spins opposed in all of the Cr–V1 pairs at 4.55 Å, all of the Cr–V3 pairs at 4.84 Å, none of the V1–V2 pairs at 4.85 Å and none at 4.88 Å)", "energy_meV_per_magnetic_atom": 0.2}, {"order": "spins opposed in none of the Cr–V1 pairs at 4.55 Å, none of the Cr–V3 pairs at 4.84 Å, all of the V1–V2 pairs at 4.85 Å and none at 4.88 Å", "energy_meV_per_magnetic_atom": 1.1}]}, "ground_state": {"method": "r²SCAN+U", "program": "dft", "energy_above_hull_meV_per_atom": 54}, "notes_on_the_results": {"notes": ["By their coarse meshes of k-points, the list's energies can be several meV off.", "The crystal's relaxation began in space group R3 with 36 atoms in the primitive cell, and didn't keep that symmetry.", "The magnetic order is undecided, since the lowest states are too close to rank with confidence. One of them has a net moment of 1.0 μB per formula unit, and the values are for another.", "This is the lowest state found from 67 collinear starts. The list's distances and energies, per Cr or V atom, are from rougher runs with fewer k-points, on the structure relaxed from parallel spins. In the rougher runs, an opposed order at +3.5 meV per Cr or V atom has a gap in r²SCAN+U that is 0.05 eV wider than parallel spins'. The list leaves out further states, from +1.2 up.", "The electrons with a U may settle in several states, and this is the lowest that a search found in this cell. The orbitals with a U have less symmetry than the starting structure, and the atoms were free to follow. A run that starts from free atoms' orbitals, with high parallel spins, ends instead in a metal. Before DFT's relaxation, which may have begun from a structure that a learned potential had relaxed, that lies 4 meV per atom above the lowest state that a search of the orbitals finds."]}}